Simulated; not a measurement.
{"formula": "CaY2ZrAs4", "space_group": "P2/m", "property": "orbital make-up of the electronic states", "method": {"name": "r²SCAN, with Löwdin's projections of the states", "program": "our DFT code", "known_error": "In our tests on 61 crystals, our DFT code and VASP agreed within 0.05 eV on a centre and 1 point on a share nine times in ten, but another choice of orbitals often changes a share by 10 to 60% of itself, and typically moves a centre by 0.1 eV, or by 0.3 for an early metal's d and 0.7 for a metal's p."}, "notes": ["Our DFT code projects the states on free atoms' orbitals, made orthogonal by Löwdin's method, and our own script averages over energy, so counts and shares are approximate.", "A shell's centre is the mean energy of the middle 80% of its filled states, over all its element's atoms, and its marks are the means around their 10% and 90% points. Its count includes its share of the bonds, so a formally empty shell has one too.", "Energies are from the Fermi level, and states are counted down to −17 eV. A shell may have gaps between its marks, so its centre is a mean and needn't be a level. Weight in a distant band can pull a mark far out, and the centre too.", "Densities of states are of both spins, and are converged to about 5%, except beside narrow peaks and in dips. Those at the Fermi level are averaged over about 0.1 eV, so beside a steep edge they take in its tail.", "The rest of the states lies in shells that aren't named, such as most elements' outer s, or in no orbital, as between the atoms. Most metals' empty p shells aren't projected on, so their neighbours' counts and shares take in part of that weight.", "The empty d shell of Ca is projected on for the shares, and not for the counts.", "The d shells of Ca and Y are wide enough to take in part of the neighbours' states, so their weight in the filled states and at the Fermi level can be too high."], "structure": {"cell": {"a": 6.997, "b": 4.057, "c": 7.073, "beta": 109.06}, "sites": [["Ca", "1a", 0, 0, 0], ["Y", "1e", 0.5, 0.5, 0], ["Y", "1g", 0.5, 0, 0.5], ["Zr", "1f", 0, 0.5, 0.5], ["As", "2m", 0.2395, 0, 0.7374], ["As", "2n", 0.2464, 0.5, 0.2612]], "relaxed_in": "r²SCAN", "starting_structure": "a calculated one from the Alexandria database"}, "values": {"filled_shells": {"Y 4d": {"electrons_per_atom": 2.0, "centre_eV": null, "lower_mark_eV": null, "upper_mark_eV": -1.1}, "Zr 4d": {"electrons_per_atom": 2.7, "centre_eV": null, "lower_mark_eV": null, "upper_mark_eV": -1.2}, "As 4s": {"electrons_per_atom": 1.6, "centre_eV": -10.36, "lower_mark_eV": -10.9, "upper_mark_eV": -9.4}, "As 4p": {"electrons_per_atom": 4.1, "centre_eV": -2.25, "lower_mark_eV": -3.7, "upper_mark_eV": -1.0}}, "states_at_the_fermi_level_per_eV_per_atom": 0.12, "mean_states_per_eV_per_atom_in_ranges_from_the_fermi_level": {"−1.5 to 0 eV": 0.47, "−0.3 to 0 eV": 0.12, "0 to 0.3 eV": 0.12, "0 to 1.5 eV": 0.26}, "shares_at_the_fermi_level_percent": {"As 4p": 45, "Zr 4d": 24, "Y 4d": 23, "Ca 3d": 5, "the rest": 3}, "states_at_the_fermi_level_per_eV_per_atom_of_its_element": {"Ca 3d": 0.047, "Y 4d": 0.11, "Zr 4d": 0.23, "As 4s": 0.001, "As 4p": 0.11}}, "ground_state": {"method": "r²SCAN", "program": "our DFT code", "energy_above_hull_meV_per_atom": 47, "magnetic_order": "none"}, "notes_on_the_results": {"notes": ["Part of Y 4d lies far down, among the s bands, which pull its lower mark down to −9.2 eV, and can pull its centre too, which comes out at −2.81 eV, so neither is given as a value.", "Part of Zr 4d lies far down, among the s bands, which pull its lower mark down to −7.1 eV, and can pull its centre too, which comes out at −2.62 eV, so neither is given as a value.", "Within 1.5 eV of the Fermi level the density of states, per eV and atom and averaged over about 0.1 eV, is highest (1.13) at the lower end of that range. Within 1.5 eV of the Fermi level it is lowest (0.11) at +0.05 eV."]}, "run_times": {"this_property": ["Our DFT code, r²SCAN single point with density of states, 2 runs (8 atoms, 324 k-points, 1,600-point k-mesh for the density of states): 33 to 37 s each on 16 vCPUs (AMD EPYC).", "Of these, the runs added for the analysis of the shells (methods run: r²SCAN) used 8.8 vCPU-minutes.", "Of these, the runs added for the analysis of the Fermi level (methods run: r²SCAN) used 9.9 vCPU-minutes.", "A calculation may also rest on runs that weren't added for it."]}}